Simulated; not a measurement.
{"formula": "Ti4C", "space_group": "R-3m", "property": "optical response and colour of a metal", "method": {"name": "r²SCAN", "program": "dft", "known_error": "In our tests on 21 metals, its reflectance near 633 nm missed the measured one by 4 percentage points in the median, but by 19 to 28 in copper, TiN and AuAl₂, and in an earlier test by 38 in VN."}, "notes": ["The spectrum is that of independent particles, without local fields or spin–orbit coupling. The free electrons' damping isn't calculated, but taken as 0.1 eV. The transitions between bands are smeared by 0.1 eV, and their lifetimes, which would smooth peaks and dips, are left out.", "A reflectance is a flat surface's at normal incidence, and the colour is that of its mirror reflection in daylight. They and ε are means over polarisations. The film is free-standing and has that mean ε, and the sunlight is AM1.5G. The sphere is far smaller than the wavelength, and a value for a range is a mean over photon energy. The dip is the lowest clear local minimum from 390 to 750 nm, and its place is only rough.", "These are the figures of the magnetic order that is given, and can change much with that order. The plasma energy and colour can be far off if the moments are false. Its magnetic order, with its orbitals, has less symmetry than the structure, and so adds to any difference between polarisations. Domains, or warmth, would average that part out.", "The lowest plasmon is taken as the first energy at which ε₁ rises through zero with an ε₂ under 2, or under 5 if that zero is sharp. The strongest peak of energy loss can lie far higher. Over 8 eV ε₁ often grazes zero, so the plasmon can be many eV wide, and another zero could have counted. Its energy hasn't been tested against measurement."], "caution": "The crystal's structure or ground state is in some doubt; see the notes after the results.", "structure": {"cell": {"a": 3.009, "c": 28.856}, "sites": [["Ti", "6c", 0, 0, 0.2057], ["Ti", "6c", 0, 0, 0.3744], ["C", "3a", 0, 0, 0]], "relaxed_in": "r²SCAN", "starting_structure": "a calculated one from the Alexandria database"}, "values": {"unscreened_plasma_energy_of_free_electrons_eV": 2.85, "polarisation_of_plasmon_and_onset": "across c", "lowest_plasmon_eV": 16.65, "interband_onset_eV": null, "reflectance_percent": {"450 nm": 45, "550 nm": 45, "633 nm": 46, "650 nm": 47}, "permittivity_at_633_nm": {"ε1": 2.9, "ε2": 15}, "dip_in_reflectance": {"wavelength_nm": 460, "reflectance_percent": 45}, "interband_ε2": {"0.5 eV": 69, "0.75 eV": 43, "1 eV": 34, "1.25 eV": 25, "1.5 eV": 20, "2 eV": 15, "3 eV": 16, "5 eV": 6.5}, "colour_CIELAB": {"L*": 73, "a*": 1, "b*": 0, "C*": 1}, "sunlight_absorbed_by_an_opaque_piece_percent": 46, "daylight_through_a_10_nm_film_percent": 29, "width_of_hyperbolic_range_eV": null, "absorption_of_a_small_sphere_in_water_um2_per_um3": {"400 to 700 nm": 14, "700 to 1350 nm": 6.4}, "mean_interband_ε2_from_800_to_2500_nm": 36}, "ground_state": {"method": "r²SCAN", "program": "dft", "energy_above_hull_meV_per_atom": 80, "magnetic_order": "antiferromagnetic"}, "notes_on_the_results": {"notes": ["The free electrons' plasma energy is 2.85 eV (3.2 across c and 2.1 along c). The plasmon is given for light polarised across c, where the crystal conducts best. That polarisation's ε₁ first rises through zero at 1.46 eV, but with an ε₂ of 19 that is too damped to count as a plasmon. The lowest zero that is sharp, or has little loss, is the plasmon at 16.65 eV.", "Up to 8 eV, the mean ε₂ of the transitions between bands has a local peak of 6.9 at 6.6 eV. For light polarised across c, the ε₂ of the transitions between bands is already over 1 at 0.3 eV, the lowest energy that is looked at, so no onset is given. A clear window, in which it stays under 1 just above the plasmon, is looked for only where the plasmon lies under 5 eV.", "The absorption of a small sphere of it in water has no strong, clear peak between 0.5 and 5 eV, but rises to 84 μm² per μm³ by 5 eV. The sphere's plasmon needs ε₁ near −3.5 and a small ε₂.", "From 1.44 eV to 1.92 eV, ε₁ is negative for one polarisation and positive for another, and that is the widest of several such stretches. But to count as hyperbolic it has to be larger in size than ε₂ in both, and no such range is 0.05 eV wide. Within that stretch it comes nearest at 1.69 eV, where ε is 1.7 + 17i across c and −1.9 + 18i along c.", "The order of its spins splits polarisations that the structure makes alike, so its contrast between polarisations and any hyperbolic range may owe something to that order, and aren't given as values.", "The remaining notes are on the crystal's structure and ground state.", "The crystal's relaxation began in space group C2/m with 5 atoms in the primitive cell, and ended within 0.03 Å of the higher symmetry of space group R-3m.", "DFT often gives a metal weak moments that the real one lacks, so this one's may not be real.", "In its magnetic order, a distortion strains the crystal by up to 0.3%, which is averaged out in the structure that is given."]}, "run_times": {"this_property": ["r²SCAN single point with independent-particle optics (10 atoms, 640 k-points, 87 empty bands, spin-polarised): 51 min on 16 vCPUs (AMD EPYC)."]}}